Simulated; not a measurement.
{"formula": "Bi6SeO12", "space_group": "R-3", "property": "Seebeck coefficient against doping and temperature", "of": {"carriers": "electrons"}, "method": {"name": "Boltzmann equation at a constant relaxation time, on HSE06's bands with spin–orbit coupling, as our own script fitted them to its levels and r²SCAN's", "program": "The DFT code and BoltzTraP2 26.3.1", "known_error": "In our only tests with gaps over 1 eV in r²SCAN, on three oxides and TiCoSb, whose gaps reach 2.2 eV, it fell short of all 14 measured coefficients, typically by a third."}, "notes": ["BoltzTraP2 interpolated the bands from 216 k-points that symmetry leaves distinct, and misses further points near the edges by about 2 meV.", "Each mass is that of one parabolic band with as many electrons and the same conductivity or Seebeck coefficient.", "The values without an axis are for grains of all orientations side by side.", "While one sign of carrier conducts, the coefficient depends on how the relaxation time changes with energy, and not on its length. The second set of values has scattering in proportion to the density of states, which in doped crystals missed measurements by more, nearly always falling short, and sometimes had the wrong sign.", "The highest power factor is sought among the dopings of 10¹⁷ to 10²¹ per cm³ that give the coefficient the carriers' own sign, and leave the Fermi level within 0.5 eV of the gap.", "Doping only moves the Fermi level in the static crystal's bands, which is crude at 10²¹ per cm³. Phonon drag and polarons are left out, and whether the crystal can be so doped or so heated isn't calculated.", "The remaining notes are on the crystal's structure and ground state.", "With spin–orbit coupling a gap in r²SCAN is usually too narrow, so it needn't be nearer the real one than the gap without."], "values": {"net_doping_per_cm3": [1e+18, 1e+19, 1e+20, 1e+21], "seebeck_coefficient_microvolt_per_K": {"300 K": [-599, -400, -202, -41], "600 K": [-659, -460, -262, -77], "900 K": [-692, -494, -296, -101]}, "seebeck_coefficient_with_scattering_by_density_of_states_microvolt_per_K": {"300 K": [-589, -390, -192, -17], "600 K": [-638, -439, -240, -40], "900 K": [-665, -467, -268, -66]}, "seebeck_coefficient_by_axis_microvolt_per_K": {"a": {"300 K": [-637, -438, -237, -55], "600 K": [-691, -493, -293, -95], "900 K": [-718, -520, -321, -119]}, "c": {"300 K": [-590, -392, -194, -34], "600 K": [-648, -450, -252, -68], "900 K": [-682, -484, -286, -92]}}, "conductivity_over_relaxation_time_1e18_per_ohm_m_s": {"300 K": [0.026, 0.26, 2.6, 22], "600 K": [0.024, 0.24, 2.4, 19], "900 K": [0.021, 0.21, 2.0, 16]}, "conductivity_over_relaxation_time_by_axis_1e18_per_ohm_m_s": {"a": {"300 K": [0.0073, 0.073, 0.79, 11], "600 K": [0.0088, 0.089, 0.91, 9.5], "900 K": [0.0087, 0.087, 0.87, 8.1]}, "c": {"300 K": [0.064, 0.64, 6.3, 44], "600 K": [0.054, 0.54, 5.3, 39], "900 K": [0.044, 0.44, 4.3, 32]}}, "fermi_level_above_the_conduction_band_bottom_eV": {"300 K": [-0.13, -0.07, 0.0, 0.16], "600 K": [-0.3, -0.18, -0.05, 0.14], "900 K": [-0.48, -0.31, -0.12, 0.11]}, "conductivity_mass_in_electron_masses": {"300 K": [1.1, 1.1, 1.1, 1.3], "600 K": [1.2, 1.2, 1.2, 1.5], "900 K": [1.4, 1.4, 1.4, 1.7]}, "seebeck_mass_in_electron_masses": {"300 K": [2.3, 2.2, 2.1, 1.4], "600 K": [1.8, 1.8, 1.7, 1.3], "900 K": [1.6, 1.6, 1.5, 1.2]}, "highest_power_factor_over_relaxation_time_1e10_W_per_m_K2_s": {"300 K": 11, "600 K": 20, "900 K": 24}, "doping_at_that_power_factor_per_cm3": {"300 K": 1e+20, "600 K": 3e+20, "900 K": 4e+20}, "seebeck_coefficient_at_that_power_factor_microvolt_per_K": {"300 K": -170, "600 K": -175, "900 K": -184}, "gap_of_these_bands_eV": 2.87}, "structure": {"cell": {"a": 10.412, "c": 9.186}, "sites": [["Bi", "18f", 0.0471, 0.2372, 0.6597], ["Se", "3a", 0, 0, 0], ["O", "18f", 0.0363, 0.161, 0.8894], ["O", "18f", 0.0399, 0.203, 0.3922]], "relaxed_in": "r²SCAN", "starting_structure": "a calculated one from the Alexandria database"}, "ground_state": {"method": "r²SCAN", "program": "dft", "energy_above_hull_meV_per_atom": 103, "magnetic_order": "none"}, "notes_on_the_results": {"notes": ["The bands are r²SCAN's, corrected by a fit to HSE06's own levels at 48 k-points. Near the edges the fit misses a point that is left out of it by about 8 meV, on average.", "The bands have a gap of 2.87 eV, against a gap of 2.16 eV in r²SCAN with spin–orbit coupling.", "Within 0.3 eV of their bottom, the conduction bands have minima at the zone-boundary point k = (0, 1, 0.5) (one valley). Here k is in the reciprocal axes of the conventional cell. Valleys with a barrier of under 15 meV between them count as one.", "The remaining notes are on the crystal's structure and ground state.", "Without spin–orbit coupling, a wide gap in r²SCAN of an oxide of Bi is typically within about 10% of the measured edge of absorption."]}, "run_times": {"this_property": ["r²SCAN+SOC single point with band energies, 6 runs (19 atoms, 54 k-points): from 15 s (bands at 6 k-points) to 51 s (bands at 77 k-points) on 16 vCPUs (AMD EPYC), summing to 3.4 min.", "Gaussian-process model of a hybrid's correction to the bands, 4 runs: 2 to 3 s each on 4 vCPUs, summing to 9 s.", "HSE06+SOC single point with band energies, 7 runs (19 atoms, 3×3×3 k-mesh, bands at 6 k-points, light settings): 84 s to 1.9 min each on 32 vCPUs (AMD EPYC), summing to 11 min.", "BoltzTraP2, band interpolation and Boltzmann transport (19 atoms, 13 bands, 216 irreducible k-points): 7 s on 4 vCPUs (AMD EPYC).", "BoltzTraP2, band interpolation and search for valleys (19 atoms, 13 bands, 216 irreducible k-points): 4 s on 4 vCPUs (AMD EPYC).", "Together these used 6.9 vCPU-hours."]}}